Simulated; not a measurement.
{"formula": "CaCu9Cd2", "space_group": "P4/mbm", "property": "electric field gradients and quadrupole couplings", "method": {"name": "r²SCAN", "program": "dft", "known_error": "In our tests on 74 crystals, 83 quadrupole couplings of various elements lay typically 10% from the measured ones, and within 25% four times in five, though small ones can be far off."}, "notes": ["The gradients are for atoms at rest. Vzz is the tensor's principal value of largest size. A coupling is the size of eQVzz/h, for the isotope's tabulated quadrupole moment Q (Stone, IAEA, INDC(NDS)-0833, 2021). A site's number counts its element's sites in the structure's order."], "caution": "Some of these results are doubtful; see the notes after them.", "values": {"sites": {"Ca": {"Vzz_1e21_V_per_m2": -1.02, "asymmetry": 0.0, "isotope": "43Ca", "quadrupole_coupling_size_MHz": 1.0, "highest_NQR_line_MHz": 0.215}, "Cu1": {"Vzz_1e21_V_per_m2": -3.09, "asymmetry": 0.65, "Vzz_axis": "at right angles to c", "isotope": "63Cu", "quadrupole_coupling_size_MHz": 16.4, "highest_NQR_line_MHz": 8.78}, "Cu2": {"Vzz_1e21_V_per_m2": -3.64, "asymmetry": 0.8, "Vzz_axis": "at right angles to c", "isotope": "63Cu", "quadrupole_coupling_size_MHz": 19.4, "highest_NQR_line_MHz": 10.7}, "Cu3": {"Vzz_1e21_V_per_m2": -3.14, "asymmetry": 0.06, "Vzz_axis": "towards a neighbouring Cu", "isotope": "63Cu", "quadrupole_coupling_size_MHz": 16.7, "highest_NQR_line_MHz": 8.37}, "Cd": {"Vzz_1e21_V_per_m2": 4.33, "asymmetry": 1.0}}}, "structure": {"cell": {"a": 8.316, "c": 5.009}, "sites": [["Ca", "2a", 0, 0, 0], ["Cu", "2c", 0, 0.5, 0.5], ["Cu", "8j", 0.0643, 0.2067, 0.5], ["Cu", "8k", 0.1778, 0.6778, 0.2476], ["Cd", "4g", 0.378, 0.878, 0]], "relaxed_in": "r²SCAN", "starting_structure": "a calculated one from the Materials Project"}, "ground_state": {"method": "r²SCAN", "program": "dft", "energy_above_hull_meV_per_atom": 17, "magnetic_order": "none"}, "notes_on_the_results": {"notes": ["By Löwdin's projections, Cu1's d orbitals hold 9.82 electrons, and dxy + dx²−y² − (dxz + dyz)/2 − dz² is +0.02, with z along the axis of Vzz; Cu2's d orbitals hold 9.81 electrons, and dxy + dx²−y² − (dxz + dyz)/2 − dz² is +0.01, with z along the axis of Vzz; Cu3's d orbitals hold 9.81 electrons, and dxy + dx²−y² − (dxz + dyz)/2 − dz² is +0.01, with z along the axis of Vzz. These counts move charge from anions to cations, so they compare only between sites with like neighbours, and to about 0.03 electron. A positive imbalance makes Vzz more positive, but uneven p orbitals, which aren't counted, often outweigh it.", "At Ca and Cd, a coarser mesh of k-points may change the gradient by up to a quarter, or by 0.04 × 10²¹ V/m² where it is small.", "Where the asymmetry is near 1, Vzz's sign and axis say little."]}, "run_times": {"this_property": ["r²SCAN single point with electric field gradients, 2 runs (24 atoms): 14 s (250 k-points) and 36 s (576 k-points) on 16 vCPUs (AMD EPYC).", "r²SCAN single point (24 atoms, 250 k-points): 33 s on 16 vCPUs (AMD EPYC).", "Together these used 22 vCPU-minutes."]}}